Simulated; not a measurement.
{"formula": "Pt9InSn2", "space_group": "P4/mmm", "property": "orbital make-up of the electronic states", "method": {"name": "r²SCAN, with Löwdin's projections of the states", "program": "our DFT code", "known_error": "In our tests on 61 crystals, our DFT code and VASP agreed within 0.05 eV on a centre and 1 point on a share nine times in ten, but another choice of orbitals often changes a share by 10 to 60% of itself, and typically moves a centre by 0.1 eV, or by 0.3 for an early metal's d and 0.7 for a metal's p."}, "notes": ["Our DFT code projects the states on free atoms' orbitals, made orthogonal by Löwdin's method, and our own script averages over energy, so counts and shares are approximate.", "A shell's centre is the mean energy of the middle 80% of its filled states, over all its element's atoms, and its marks are the means around their 10% and 90% points. Its count includes its share of the bonds, so a formally empty shell has one too.", "Energies are from the Fermi level, and states are counted down to −12 eV, or −17 for In 5s, In 5p, Sn 5s and Sn 5p. A shell may have gaps between its marks, so its centre is a mean and needn't be a level. Weight in a distant band can pull a mark far out, and the centre too.", "Densities of states are of both spins, and are converged to about 5%, except beside narrow peaks and in dips. Those at the Fermi level are averaged over about 0.1 eV, so beside a steep edge they take in its tail.", "The rest of the states lies in shells that aren't named, such as most elements' outer s, or in no orbital, as between the atoms. Most metals' empty p shells aren't projected on, so their neighbours' counts and shares take in part of that weight.", "These states are calculated without spin–orbit coupling, which would split In 5p, Pt 5d and Sn 5p."], "values": {"filled_shells": {"Pt 5d": {"electrons_per_atom": 9.0, "centre_eV": -3.3, "lower_mark_eV": -5.7, "upper_mark_eV": -1.1}, "In 5s": {"electrons_per_atom": 1.2, "centre_eV": -6.27, "lower_mark_eV": -9.0, "upper_mark_eV": -0.7}, "In 5p": {"electrons_per_atom": 2.0, "centre_eV": -4.8, "lower_mark_eV": -7.7, "upper_mark_eV": -1.8}, "Sn 5s": {"electrons_per_atom": 1.4, "centre_eV": -8.02, "lower_mark_eV": -10.7, "upper_mark_eV": -1.0}, "Sn 5p": {"electrons_per_atom": 2.5, "centre_eV": -5.31, "lower_mark_eV": -7.7, "upper_mark_eV": -2.1}}, "states_at_the_fermi_level_per_eV_per_atom": 0.42, "mean_states_per_eV_per_atom_in_ranges_from_the_fermi_level": {"−1.5 to 0 eV": 0.82, "−0.3 to 0 eV": 0.58, "0 to 0.3 eV": 0.33, "0 to 1.5 eV": 0.35}, "shares_at_the_fermi_level_percent": {"Pt 5d": 98, "Sn 5p": 1, "the rest": 1}, "states_at_the_fermi_level_per_eV_per_atom_of_its_element": {"Pt 5d": 0.55, "In 5s": 0.002, "In 5p": 0.015, "Sn 5s": 0.001, "Sn 5p": 0.02}}, "structure": {"cell": {"a": 4.021, "c": 12.059}, "sites": [["Pt", "1a", 0, 0, 0], ["Pt", "2e", 0, 0.5, 0.5], ["Pt", "2g", 0, 0, 0.3343], ["Pt", "4i", 0, 0.5, 0.167], ["In", "1c", 0.5, 0.5, 0], ["Sn", "2h", 0.5, 0.5, 0.3309]], "relaxed_in": "r²SCAN", "starting_structure": "a calculated one from the Alexandria database"}, "ground_state": {"method": "r²SCAN", "program": "our DFT code", "energy_above_hull_meV_per_atom": 0, "magnetic_order": "none"}, "notes_on_the_results": {"notes": ["Within 1.5 eV of the Fermi level the density of states, per eV and atom and averaged over about 0.1 eV, is highest (1.30) at the lower end of that range. Within 1.5 eV of the Fermi level it is lowest (0.098) at +0.45 eV."]}, "run_times": {"this_property": ["Our DFT code, r²SCAN single point with density of states (12 atoms, 243 k-points, 1,536-point k-mesh for the density of states): 25 s on 16 vCPUs (AMD EPYC)."]}}